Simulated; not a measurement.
{"formula": "LaAl2", "space_group": "Fd-3m", "property": "surface energy and work function", "of": {"face": "(1 0 0)", "termination": "half a plane of Al, with La at 1.02 Å beneath it as cut"}, "method": {"name": "r²SCAN on a slab", "program": "our DFT code", "known_error": "In our r²SCAN tests, work functions were 0.2 eV too low on average and up to 0.7 (37 faces of 16 crystals), and five elements' mean surface energies within 21% of measurement; compounds' are untested."}, "notes": ["The surface stress is rough: in our test on one face of a metal, it went from 0.8 to 1.9 N/m with the mesh and the thickness.", "The cut leaves half of one plane on each side, and a face that ends in a whole plane can have very different values.", "The cut breaks 30.2 La–Al (3.37 Å), 12.1 Al–Al (2.88 Å) and 6.0 La–La (3.52 Å) bonds per nm², for the two new faces together.", "The slab is bare and stoichiometric. A learned potential (PET-OMat) chose its cut and starting positions, from which r²SCAN relaxed it. A reconstruction may have been missed, and no other thickness was tried."], "caution": "The crystal's structure or ground state is in some doubt; see the notes after the results.", "values": {"surface_energy_J_per_m2": 1.24, "work_function_eV": 3.15, "tensile_surface_stress_averaged_over_directions_N_per_m": 1.4, "outer_atoms_move_out_from_slab_middle_A": {"Al": -0.31}}, "structure": {"origin_choice": 2, "cell": {"a": 8.134}, "sites": [["La", "8a", 0.125, 0.125, 0.125], ["Al", "16d", 0.5, 0.5, 0.5]], "relaxed_in": "r²SCAN", "starting_structure": "a calculated one from the Materials Project", "slab": {"atoms": 48, "thickness_A": 16.3, "surface_cell": {"a": 5.75, "b": 11.5, "gamma": 90.0}}}, "ground_state": {"method": "r²SCAN", "program": "our DFT code", "energy_above_hull_meV_per_atom": 0, "magnetic_order": "none"}, "notes_on_the_results": {"notes": ["Another cut of this face gives 1.32 J/m², as the mean of its two sides.", "Another cut of this face gives 1.29 J/m².", "The remaining notes are on the crystal's structure and ground state.", "Only estimates put some other structures of this formula higher, so one may still be lower. They rest partly on a stored DFT result in VASP's r²SCAN, shifted by a fit to the scale of our DFT code's r²SCAN, and partly on a structure that a learned potential relaxed, and DFT didn't."]}, "run_times": {"this_property": ["The learned potential PET-OMat, first guess at the structure, which DFT may not use (6 atoms): 8 s on 4 vCPUs (AMD EPYC).", "The learned potential PET-OMat, screening and relaxations of candidate slabs, 4 runs (at most 112 atoms): from 33 s (1 face) to 1.9 min (7 faces) on 16 vCPUs (AMD EPYC), summing to 3.8 min.", "Our DFT code, r²SCAN relaxation in a fixed cell, 7 runs (cell with vacuum): from 17 s (18 atoms, 49 k-points, 4 steps) to 65 s (30 atoms, 35 k-points, 5 steps) on 16 vCPUs, summing to 5.2 min.", "Our DFT code, r²SCAN single point, 10 runs: from 14 s (18 atoms, 100 k-points, cell with vacuum) to 53 s (30 atoms, 70 k-points, cell with vacuum) on 16 vCPUs (AMD EPYC), summing to 5.3 min.", "Our DFT code, r²SCAN single point, 3 runs (6 atoms): from 35 s (1,400 k-points) to 78 s (1,610 k-points) on 4 vCPUs (AMD EPYC), summing to 2.6 min.", "Together these used 4.0 vCPU-hours.", "These runs were for 7 cuts of its faces together."]}}